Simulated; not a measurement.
{"formula": "CsAu2F7", "space_group": "C2/c", "property": "orbital make-up of the electronic states", "method": {"name": "r²SCAN, with Löwdin's projections of the states", "program": "our DFT code", "known_error": "In our tests on 61 crystals, our DFT code and VASP agreed within 0.05 eV on a centre and 1 point on a share nine times in ten, but another choice of orbitals often changes a share by 10 to 60% of itself, and typically moves a centre by 0.1 eV, or by 0.3 for an early metal's d and 0.7 for a metal's p."}, "notes": ["Our DFT code projects the states on free atoms' orbitals, made orthogonal by Löwdin's method, and our own script averages over energy, so counts and shares are approximate.", "A shell's centre is the mean energy of the middle 80% of its filled states, over all its element's atoms, and its marks are the means around their 10% and 90% points. Its count includes its share of the bonds, so a formally empty shell has one too.", "What a shell has below the lowest energy that is counted, as in the 2s bands of N, O and F, is left out, so its count can be short.", "Energies are from the valence-band top, and states are counted down to −12 eV, or −17 for Cs 5p. A shell may have gaps between its marks, so its centre is a mean and needn't be a level. Weight in a distant band can pull a mark far out, and the centre too.", "The shares of the highest filled and the lowest empty state are means over any states that are degenerate with them. Those within 0.3 eV can differ, since a flatter band nearby can outweigh that state.", "The rest of the states lies in shells that aren't named, such as most elements' outer s, or in no orbital, as between the atoms. Most metals' empty p shells aren't projected on, so their neighbours' counts and shares take in part of that weight.", "The empty d shell of Cs isn't projected on, so the other atoms' shares take in part of that weight.", "These states are calculated without spin–orbit coupling, which would split Au 5d and Cs 5p.", "The remaining notes are on the crystal's structure and ground state.", "In our tests on compounds of Rh, Ir, Pd, Pt or Au with oxygen or a halogen, the gap in r²SCAN was typically 30 to 50% narrower than HSE06's, which may itself be too wide.", "With spin–orbit coupling a gap in r²SCAN is usually too narrow, so it needn't be nearer the real one than the gap without."], "values": {"filled_shells": {"Cs 5p": {"electrons_per_atom": 6.0, "centre_eV": -4.57, "lower_mark_eV": -5.2, "upper_mark_eV": -3.5}, "Au 5d": {"electrons_per_atom": 8.6, "centre_eV": -2.77, "lower_mark_eV": -5.8, "upper_mark_eV": -0.3}, "F 2p": {"electrons_per_atom": 5.6, "centre_eV": -2.78, "lower_mark_eV": -5.6, "upper_mark_eV": -0.5}}, "shares_within_0.3_eV_of_the_valence_band_top_percent": {"F 2p": 56, "Au 5d": 41, "the rest": 2}, "shares_within_0.3_eV_of_the_conduction_band_bottom_percent": {"Au 5d": 49, "F 2p": 44, "the rest": 7}, "shares_of_the_highest_filled_state_percent": {"F 2p": 53, "Au 5d": 44, "the rest": 3}, "shares_of_the_lowest_empty_state_percent": {"Au 5d": 50, "F 2p": 43, "the rest": 7}}, "structure": {"cell": {"a": 11.452, "b": 10.803, "c": 7.464, "beta": 125.14}, "sites": [["Cs", "4e", 0, 0.193, 0.25], ["Au", "8f", 0.1868, 0.3999, 0.8533], ["F", "4e", 0, 0.6805, 0.25], ["F", "8f", 0.1322, 0.0333, 0.0486], ["F", "8f", 0.1421, 0.453, 0.4478], ["F", "8f", 0.2328, 0.2509, 0.7628]], "relaxed_in": "r²SCAN", "starting_structure": "a calculated one from the Materials Project"}, "ground_state": {"method": "r²SCAN", "program": "our DFT code", "energy_above_hull_meV_per_atom": 0, "magnetic_order": "none"}, "notes_on_the_results": {"notes": ["The highest energy at which Cs 5p holds most of the states is −4.58 eV, with no empty range between that and the next filled states."]}, "run_times": {"this_property": ["Our DFT code, r²SCAN single point with density of states (20 atoms, 4×4×4 k-mesh, 576-point k-mesh for the density of states): 45 s on 16 vCPUs (AMD EPYC)."]}}